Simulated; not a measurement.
{"material": "amorphous Ta₀.₆Ga₀.₄O₂.₁ on 4H-SiC", "family": "amorphous insulators on GaN and silicon carbide", "design": {"channel": "4H-SiC", "host": "Ta", "guest": "Ga", "share": 0.4, "nitrogen": 0}, "what": "one cell of amorphous Ta₀.₆Ga₀.₄O₂.₁", "formula": "Ga14Ta20O71", "method": "Quenched from the melt with the learned potential PET-MAD, which also gave the vibrations, and relaxed with its cell in r²SCAN (our DFT code). The gap with vibrations is from one snapshot, so its difference from the gap at rest is noisy. A gap is at Γ. It passes over one filled level for every 20 anions, and up to as many empty ones that are spread over fewer than ten atoms. The optical permittivity is from r²SCAN in VASP.", "check_against_measurements": {"summary": "Barriers for holes were compared with 18 photoemission values from three groups, mostly of simple oxides on GaN. A change of insulator within one group's values was 0.63 eV off, against 1.03 eV for predicting no change, but among the metal oxides alone it was hardly better than predicting no change. Barriers for electrons failed the same check (1.6 eV off, no better than no change), and oxynitrides, the interface's own dipole and the other properties are unchecked.", "properties": {"barrier for holes": {"bar": "missed, with an error in a change of 0.63 eV, where 0.5 was allowed and predicting no change gives 1.03", "least_change_taken_as_resolved": "0.65 eV"}}, "failed": {"barrier for electrons": "an error in a change of 1.63 eV, against a bar of 0.50 and 1.60 for predicting no change"}}, "known_limit": "Against 12 measured cases on GaN and SiC, ten of this method's conduction edges were within about 0.8 eV, as often high as low. MgO's was about 3 eV too low, and that of an oxide of Al and Ti 1.5 eV too high. So a change in the barrier for electrons between insulators was no better than predicting none.", "caveats": ["By our own rule, a cell is partly crystallised if its cations' strongest Bragg peak is over half a perfect crystal's. Glassy ones have 0.15 to 0.4 of it, and some lie between.", "The hybrid's gaps of these glasses can miss those of real films by about 2 eV either way. Silica's is 9.9 eV against a measured 8.9 (Afanas'ev and Stesmans, 2000), and MgO's barriers on GaN are 2.3 eV for holes and 0.1 for electrons, against a measured 1.2 and 2.8 (Supardan and colleagues, 2019)."], "quench_ps": 13.8, "partly_crystallised": false, "density_g_cm3": 5.867, "optical_permittivity_zz": 3.289, "gap_ev": {"r2scan": 4.291, "hse06": 5.31, "dielectric_dependent_pbe0": 6.601, "dielectric_dependent_pbe0_with_vibrations": 6.364}, "cations": {"Ga": {"anions_around": 4.214, "median_bond_angstrom": 1.851}, "Ta": {"anions_around": 5.5, "median_bond_angstrom": 1.939}}, "largest_force_left_ev_angstrom": 0.038, "structure_from_learned_potential": {"lattice_angstrom": [[11.74, 0.0, 0.0], [0.0, 11.74, 0.0], [0.0, 0.0, 11.74]], "sites_fractional": [["O", 0.9495, 0.2382, 0.1444], ["Ga", 0.0919, 0.2121, 0.059], ["Ta", 0.9806, 0.0399, 0.8274], ["O", 0.8871, 0.4807, 0.9071], ["Ga", 0.9738, 0.7532, 0.9386], ["O", 0.879, 0.8218, 0.3057], ["O", 0.1445, 0.5374, 0.0908], ["Ga", 0.6289, 0.7567, 0.5461], ["O", 0.5845, 0.7314, 0.1789], ["O", 0.0908, 0.3255, 0.4209], ["Ta", 0.0588, 0.5056, 0.9444], ["O", 0.037, 0.1007, 0.9626], ["O", 0.1414, 0.2734, 0.2151], ["Ta", 0.5486, 0.4839, 0.8562], ["O", 0.0822, 0.0145, 0.7], ["O", 0.8744, 0.6217, 0.6974], ["O", 0.5788, 0.3582, 0.7503], ["O", 0.6853, 0.5986, 0.5421], ["O", 0.7001, 0.8052, 0.6922], ["Ta", 0.7895, 0.5542, 0.0368], ["O", 0.0141, 0.5072, 0.5467], ["O", 0.875, 0.2669, 0.3656], ["Ta", 0.7361, 0.7728, 0.2541], ["O", 0.2854, 0.8911, 0.2206], ["O", 0.8126, 0.2634, 0.9068], ["O", 0.6215, 0.0844, 0.6959], ["O", 0.0973, 0.7229, 0.2644], ["O", 0.9694, 0.8886, 0.865], ["O", 0.453, 0.2201, 0.1341], ["O", 0.0002, 0.2212, 0.767], ["O", 0.1998, 0.3118, 0.6321], ["Ta", 0.5023, 0.6004, 0.1897], ["Ta", 0.6554, 0.4604, 0.6041], ["Ta", 0.7362, 0.2022, 0.4335], ["O", 0.5222, 0.013, 0.2366], ["O", 0.0675, 0.3486, 0.9767], ["O", 0.6627, 0.226, 0.2727], ["O", 0.6348, 0.9329, 0.5444], ["Ta", 0.1347, 0.8542, 0.1816], ["O", 0.4719, 0.7397, 0.5585], ["Ta", 0.3053, 0.2477, 0.2223], ["O", 0.3083, 0.1182, 0.3065], ["O", 0.0486, 0.7506, 0.6028], ["O", 0.4275, 0.949, 0.6813], ["O", 0.4451, 0.5922, 0.3345], ["O", 0.0447, 0.4355, 0.7778], ["Ta", 0.9981, 0.3257, 0.2895], ["Ga", 0.5312, 0.2037, 0.7502], ["O", 0.7836, 0.634, 0.1772], ["O", 0.2686, 0.4804, 0.4426], ["Ta", 0.3541, 0.8316, 0.612], ["Ga", 0.2908, 0.5105, 0.0402], ["O", 0.7924, 0.0586, 0.3212], ["O", 0.4645, 0.3857, 0.9513], ["Ta", 0.5047, 0.049, 0.5621], ["Ta", 0.6704, 0.0569, 0.2056], ["O", 0.2927, 0.7515, 0.7344], ["Ga", 0.0416, 0.6, 0.1925], ["O", 0.0523, 0.6475, 0.8426], ["O", 0.0935, 0.8025, 0.0388], ["Ta", 0.8921, 0.3467, 0.8016], ["Ta", 0.0261, 0.6116, 0.671], ["O", 0.259, 0.2688, 0.8655], ["O", 0.3105, 0.3717, 0.0974], ["O", 0.1932, 0.5503, 0.6561], ["Ta", 0.0578, 0.914, 0.5757], ["Ga", 0.2844, 0.602, 0.7711], ["O", 0.7983, 0.3821, 0.685], ["O", 0.6675, 0.7667, 0.3922], ["Ga", 0.4197, 0.466, 0.4229], ["O", 0.8263, 0.0486, 0.7863], ["O", 0.9603, 0.6095, 0.0522], ["Ta", 0.7544, 0.981, 0.6501], ["Ga", 0.3844, 0.9804, 0.3051], ["O", 0.5055, 0.4502, 0.5488], ["Ga", 0.7578, 0.6872, 0.7752], ["Ga", 0.8137, 0.2546, 0.0629], ["Ga", 0.925, 0.9685, 0.3237], ["O", 0.415, 0.3393, 0.3195], ["O", 0.98, 0.4797, 0.2665], ["O", 0.4361, 0.1773, 0.6276], ["O", 0.7957, 0.1089, 0.5499], ["Ga", 0.1403, 0.2973, 0.7731], ["O", 0.4326, 0.5677, 0.8], ["O", 0.787, 0.4076, 0.0941], ["Ta", 0.3718, 0.2489, 0.9752], ["O", 0.5879, 0.1365, 0.4527], ["O", 0.2143, 0.8802, 0.5403], ["O", 0.6624, 0.5573, 0.7547], ["O", 0.6378, 0.556, 0.9762], ["Ga", 0.546, 0.3147, 0.2245], ["O", 0.0382, 0.9747, 0.2126], ["O", 0.4117, 0.9586, 0.4585], ["O", 0.892, 0.9088, 0.611], ["O", 0.712, 0.1367, 0.076], ["O", 0.7226, 0.9096, 0.1656], ["O", 0.2263, 0.5213, 0.8957], ["O", 0.0208, 0.9896, 0.4438], ["Ta", 0.1554, 0.425, 0.5334], ["O", 0.5769, 0.4599, 0.1845], ["O", 0.8163, 0.7003, 0.923], ["O", 0.2533, 0.166, 0.0712], ["O", 0.4746, 0.1658, 0.8896], ["O", 0.3893, 0.6181, 0.0798], ["O", 0.7017, 0.3455, 0.4935]]}, "structure_after_r2scan": {"lattice_angstrom": [[11.914, -0.155, -0.338], [-0.155, 11.506, -0.196], [-0.338, -0.196, 11.847]], "sites_fractional": [["O", 0.9489, 0.2292, 0.1409], ["Ga", 0.0867, 0.2099, 0.0551], ["Ta", 0.9765, 0.0312, 0.8156], ["O", 0.8865, 0.4782, 0.9053], ["Ga", 0.97, 0.7531, 0.9383], ["O", 0.8866, 0.828, 0.3232], ["O", 0.1534, 0.5485, 0.0887], ["Ga", 0.6277, 0.7594, 0.5437], ["O", 0.5957, 0.7223, 0.1863], ["O", 0.0934, 0.3207, 0.4186], ["Ta", 0.0593, 0.5069, 0.9436], ["O", 0.0299, 0.0952, 0.9543], ["O", 0.1424, 0.2744, 0.2133], ["Ta", 0.5444, 0.4846, 0.857], ["O", 0.1052, 0.0163, 0.716], ["O", 0.8697, 0.6163, 0.6971], ["O", 0.5729, 0.3576, 0.7523], ["O", 0.676, 0.5996, 0.5488], ["O", 0.7135, 0.8111, 0.6885], ["Ta", 0.7959, 0.5509, 0.0361], ["O", 0.0117, 0.5043, 0.5452], ["O", 0.8727, 0.2783, 0.3608], ["Ta", 0.7475, 0.7677, 0.2636], ["O", 0.2846, 0.8895, 0.2115], ["O", 0.8094, 0.257, 0.9048], ["O", 0.6243, 0.092, 0.6927], ["O", 0.0989, 0.7311, 0.2678], ["O", 0.9675, 0.8787, 0.8523], ["O", 0.4461, 0.2141, 0.126], ["O", 0.9882, 0.213, 0.7588], ["O", 0.1911, 0.3124, 0.6329], ["Ta", 0.5067, 0.5935, 0.1934], ["Ta", 0.6489, 0.4594, 0.6071], ["Ta", 0.7399, 0.2083, 0.4327], ["O", 0.5265, 0.0039, 0.2295], ["O", 0.0617, 0.3486, 0.9783], ["O", 0.6592, 0.2217, 0.2725], ["O", 0.6348, 0.9329, 0.5436], ["Ta", 0.1302, 0.8639, 0.1879], ["O", 0.472, 0.7373, 0.5554], ["Ta", 0.3011, 0.2447, 0.2132], ["O", 0.3152, 0.1161, 0.2965], ["O", 0.038, 0.7568, 0.6121], ["O", 0.4367, 0.9525, 0.6726], ["O", 0.4436, 0.5897, 0.3315], ["O", 0.0371, 0.4308, 0.7779], ["Ta", 0.9983, 0.3225, 0.2865], ["Ga", 0.5249, 0.2001, 0.749], ["O", 0.7987, 0.6349, 0.1772], ["O", 0.2692, 0.4839, 0.4533], ["Ta", 0.3583, 0.8286, 0.6102], ["Ga", 0.2928, 0.5129, 0.0379], ["O", 0.7955, 0.0626, 0.3256], ["O", 0.457, 0.3858, 0.9445], ["Ta", 0.5087, 0.0506, 0.5501], ["Ta", 0.6729, 0.0518, 0.2048], ["O", 0.3047, 0.7569, 0.7355], ["Ga", 0.0523, 0.6002, 0.1916], ["O", 0.0498, 0.6483, 0.8447], ["O", 0.0795, 0.8129, 0.0454], ["Ta", 0.8851, 0.3392, 0.8021], ["Ta", 0.0185, 0.6117, 0.6724], ["O", 0.2459, 0.2663, 0.8632], ["O", 0.3117, 0.3723, 0.0923], ["O", 0.185, 0.5566, 0.6625], ["Ta", 0.0676, 0.9212, 0.5866], ["Ga", 0.284, 0.6079, 0.7776], ["O", 0.7856, 0.3763, 0.6901], ["O", 0.6804, 0.7595, 0.3976], ["Ga", 0.4144, 0.4672, 0.4213], ["O", 0.8159, 0.0455, 0.802], ["O", 0.966, 0.6055, 0.0527], ["Ta", 0.7557, 0.9912, 0.6554], ["Ga", 0.3916, 0.9788, 0.2946], ["O", 0.5014, 0.4414, 0.5469], ["Ga", 0.7589, 0.6878, 0.7731], ["Ga", 0.8123, 0.2464, 0.0582], ["Ga", 0.9308, 0.9799, 0.3353], ["O", 0.414, 0.3402, 0.3129], ["O", 0.9937, 0.4787, 0.2628], ["O", 0.4391, 0.1779, 0.6151], ["O", 0.7937, 0.1207, 0.5551], ["Ga", 0.1284, 0.2913, 0.7661], ["O", 0.4295, 0.5694, 0.8014], ["O", 0.7927, 0.4033, 0.0917], ["Ta", 0.3648, 0.2463, 0.9689], ["O", 0.5926, 0.1359, 0.4479], ["O", 0.2145, 0.8784, 0.5449], ["O", 0.6553, 0.5608, 0.7581], ["O", 0.6427, 0.5512, 0.9795], ["Ga", 0.5416, 0.3076, 0.2237], ["O", 0.0409, 0.9862, 0.2303], ["O", 0.4125, 0.9542, 0.4473], ["O", 0.9073, 0.9439, 0.6375], ["O", 0.7097, 0.128, 0.076], ["O", 0.7295, 0.9026, 0.1738], ["O", 0.2236, 0.5257, 0.8953], ["O", 0.0236, 0.0038, 0.4618], ["Ta", 0.1542, 0.4279, 0.5358], ["O", 0.5802, 0.453, 0.1852], ["O", 0.8172, 0.6985, 0.9239], ["O", 0.2449, 0.1634, 0.063], ["O", 0.46, 0.1636, 0.8791], ["O", 0.4008, 0.6179, 0.0758], ["O", 0.702, 0.3536, 0.49]]}, "run_times": ["r²SCAN and HSE06 on the channel's crystal in our DFT code (8 atoms): 8 s on 16 vCPUs (Intel Xeon).", "melt, quench and vibrations of the glass with PET-MAD, 6 runs (105 atoms): 2,636 to 2,889 s each on 4 vCPUs (AMD EPYC).", "r²SCAN relaxation of the glass in our DFT code, 6 runs (105 atoms): 192 to 932 s each on 16 vCPUs (AMD EPYC, Intel Xeon).", "levels of the glass in our DFT code, once with HSE06 and twice with dielectric-dependent PBE0, 6 runs (105 atoms): 303 to 545 s each on 16 vCPUs (AMD EPYC, Intel Xeon).", "melt and quench of the insulator on the channel with PET-MAD, 10 runs (273 atoms): 771 to 1,525 s each on 16 vCPUs (AMD EPYC, Intel Xeon).", "r²SCAN relaxation of the stack in our DFT code, 10 runs (369 atoms): 169 to 576 s each on 16 vCPUs (AMD EPYC, Intel Xeon)."]}